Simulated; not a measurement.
{"material": "amorphous Si₂N₂O", "defect": "Au in place of Si", "method": "These results are calculated by density functional theory, in the hybrid HSE06 unless a key names another functional. The film is modelled by 6 periodic cells, with no surface, which were chosen from 32 for a low energy, a wide gap and few dangling bonds. First the learned potential PET-MAD-S 1.6 quenched 1 from the melt at about 60 K/ps, with springs to keep hot anions from pairing; learned NEP potentials quenched 5 from the melt at about 4 K/ps and a chosen density, with springs against gas molecules, and the learned PET-MAD-S 1.6 annealed those. r²SCAN then aged each by keeping whichever of over 100 local disturbances lowered it, and r²SCAN+rVV10 relaxed it to zero stress. Plain r²SCAN then relaxed its atoms once more. Each site is a random Si atom of a cell. The film only relaxes about the defect, and isn't melted or annealed with it, so an impurity that was there during growth may be bonded otherwise. Our plane-wave PAW DFT code relaxed each charge at fixed volume and spin, first in r²SCAN (500 eV) from distorted starts and from the neighbouring charges' structures, and then in HSE06 (450 eV) from the best of those, at the k-point (¼, ¼, ¼), with Γ too for the band edges. Spin–orbit coupling and zero-point motion are left out. Charged cells have Kumagai and Oba's correction, and vertical levels that of Gake et al., both in our own code, with the film's dielectric constants from perturbation theory in r²SCAN, at Γ in one to three of its cells. A carrier that is trapped away from the defect gets a point charge of its own, even in a neutral cell. Where such a neutral has one pair and no spin, the defect's point charge is shifted by the dipole of the ions' moves. With a distant carrier the correction is rough, and can be off by more than the error stated below.", "known_error": "In our tests, mostly on vacancies, H and main-group guests in oxides and nitrides, a site's thermodynamic level in HSE06 moved by 0.05 eV in VASP at the same structures (root mean square), by 0.2 in a cell four times as large, and by 0.2 with 60% more starts, which moved a mean of six sites by 0.1. Most hardly moved, and a few by 1 eV or more. Those starts moved HSE06's vertical levels by 0.4 eV, and formation energies in both HSE06 and r²SCAN by 0.2, apart from two sites in Si₃N₄. Where we compared them, HSE06's gaps of such cells lay from about 1.5 eV under measured ones (SiO₂ and AlN) to about 1 over (Nb₂O₅), so whether a level near an edge is in a real film's gap isn't settled.", "check_against_measurements": "We found no measured level of an identified defect in an amorphous nitride. In HSE06, eleven vertical levels in amorphous oxides were 0.9 eV from measured absorption, photoemission and detrapping energies (root mean square), which misses our bar of 0.6, though an absorption also has the attraction that these leave out. The error in a change was 1.2 eV, against 2.1 for predicting none. HSE06's thermodynamic levels in two silicate glasses failed against redox potentials in melts: under 80% of pairs were in order, and changes were worse than predicting none. A melt compensates each charge and these cells don't, and the errors follow the defect's charge, by about 1 eV for each unit.", "definitions": "A level is the Fermi level at which two relaxed charges are equal in energy, whatever barrier lies between them. A vertical level keeps the atoms of its first charge, and has no attraction between electron and hole. Each method's edges are its own highest filled and lowest empty levels of the same cell with nothing added. They can be tail states, and they and the film's own traps can lie on the miscoordinated atoms that a fast quench leaves. U is the level at which a charge gains an electron less that at which it loses one. It is given only at sites where every carrier is on or beside the defect, and the spin on the Au changes in both steps with no bond between anions made or broken, so its mean needn't be the difference of the mean levels. A carrier counts as spread if under about half of it lies in a sphere of 15 atoms' volume. So small a cell can't hold a shallow, hydrogen-like state. A state with no unpaired electron is spin-restricted. Each method has its own state of each charge, which is the lowest that it found before any correction, except that one with a spread carrier has to be 0.7 eV lower to count, and one with a carrier trapped elsewhere 0.5 eV. Charges that weren't tried can be lower, as the film itself can trap further carriers. A bond is any contact within 0.45 Å of the covalent radii's sum that no third atom bridges at over 80°. But two cations, or two anions, that have two N or O neighbours in common count as bonded only if they share a filled orbital near the gap. Formation energies have the Fermi level at the method's own valence edge, and exchange atoms with fcc Au and Si. They leave out what the glass itself gained, where undoing the defect shows a gain. If the Au held all the change, its formal valence would be the charge plus 4. An atom's spin or share is that in its Voronoi cell. Where a state lists contacts between the film's cations, two that have an N or O neighbour in common appear only if they share a filled orbital near the gap. A real bond can be missing from that list.", "charges_tried": ["0", "−1", "−2"], "charges_left_out_as_too_large_for_the_cell": ["−3"], "site": "5 of 6", "place_angstrom": [10.75, 4.36, 0.34], "bonds_of_the_Si_that_was_there_in_r2scan": "N at 1.68, N at 1.68, N at 1.72, N at 1.94 Å", "the_host_cells_atoms_by_number_of_bonds_in_r2scan": {"N": {"2": 1, "3": 41, "4": 2}, "O": {"2": 22}, "Si": {"4": 43, "5": 1}}, "structure_before_relaxing_made_from_the_r2scan_host": {"lattice_angstrom": [[11.337, 0.254, -0.166], [0.25, 10.984, -0.148], [-0.163, -0.148, 10.613]], "positions_angstrom": {"N1": [8.77, 9.13, 2.86], "N2": [8.17, 6.69, 4.06], "N3": [2.21, 6.44, 2.21], "N4": [10.74, 3.15, 1.56], "N5": [10.92, 9.67, 0.27], "N6": [0.51, 2.91, 10.1], "N7": [9.17, 7.46, 9.51], "N8": [11.46, 5.09, 3.51], "N9": [9.17, 4.62, 10.14], "N10": [5.64, 9.97, 2.73], "N11": [2.77, 4.83, 10.33], "N12": [8.68, 7.69, 6.68], "N13": [3.48, 1.18, 2.65], "N14": [6.34, 8.63, 5.38], "N15": [10.79, 10.63, 2.88], "N16": [7.32, 0.22, 6.13], "N17": [9.13, 4.55, 5.44], "N18": [8.39, 0.29, 0.86], "N19": [7.36, 4.24, 8.06], "N20": [2.13, 9.41, 2.17], "N21": [6.39, 2.25, 1.66], "N22": [6.63, 4.73, 0.22], "N23": [3.69, 10.61, 0.24], "N24": [2.83, 3.4, 8.26], "N25": [6.66, 5.74, 5.85], "N26": [4.66, 9.15, 8.93], "N27": [-0.02, 8.02, 7.86], "N28": [7.24, 9.33, 8.19], "N29": [7.6, 2.59, 5.81], "N30": [10.2, 1.32, 5.37], "N31": [10.31, 1.21, 9.96], "N32": [4.44, 4.2, 2.03], "N33": [9.78, 2.94, 7.61], "N34": [3.45, 2.3, 0.21], "N35": [5.73, 0.41, 10.11], "N36": [-0.3, 5.66, 1.09], "N37": [4.19, 8.08, 0.94], "N38": [4.15, 10.43, 4.59], "N39": [1.0, 0.55, 1.45], "N40": [5.65, 1.64, 4.31], "N41": [7.08, 4.03, 3.27], "N42": [8.21, 1.09, 3.54], "N43": [3.41, 0.74, 8.56], "N44": [2.04, 3.66, 2.07], "O45": [8.64, 6.83, 1.38], "O46": [0.62, 1.98, 3.82], "O47": [2.84, 9.79, 6.75], "O48": [6.75, 6.8, 8.35], "O49": [4.02, 7.91, 3.65], "O50": [6.67, 9.06, 0.22], "O51": [5.06, 2.29, 6.97], "O52": [0.52, 1.46, 7.72], "O53": [2.27, 8.54, 9.3], "O54": [2.73, 1.44, 6.12], "O55": [5.36, 10.58, 6.89], "O56": [0.43, 7.13, 10.02], "O57": [11.25, 7.84, 2.88], "O58": [0.29, 3.57, 5.98], "O59": [11.05, 6.5, 5.73], "O60": [10.46, 8.98, 5.14], "O61": [1.41, 10.69, 4.75], "O62": [4.72, 5.31, 7.98], "O63": [9.66, 9.9, 8.8], "O64": [2.25, 6.2, 8.05], "O65": [7.69, 2.3, 9.94], "O66": [6.42, 7.59, 2.35], "Si67": [3.5, 2.73, 1.89], "Si68": [10.39, 7.86, 6.36], "Si69": [8.01, 7.57, 2.63], "Si70": [0.58, 3.35, 2.93], "Si71": [7.11, 1.43, 0.35], "Si72": [10.76, 5.04, 5.11], "Si73": [2.3, 3.22, 9.9], "Si74": [8.93, 10.81, 2.35], "Si75": [6.29, 5.47, 7.53], "Si76": [9.74, 10.73, 10.17], "Si77": [7.59, 3.95, 9.79], "Si78": [2.58, -0.01, 1.77], "Si79": [4.69, 0.44, 3.59], "Si80": [3.08, 7.94, 2.29], "Si81": [6.16, 4.05, 1.64], "Si82": [10.33, 8.99, 3.55], "Si83": [6.17, 1.63, 5.98], "Si84": [8.44, 3.68, 6.85], "Si85": [0.15, 1.75, 0.7], "Si86": [1.32, 7.36, 8.69], "Si87": [8.49, 1.17, 5.27], "Si88": [0.49, 6.15, 2.53], "Si89": [9.52, 6.41, 0.11], "Si90": [6.78, 9.85, 6.6], "Si91": [10.94, 2.48, 6.42], "Si92": [6.19, 9.74, 9.46], "Si93": [2.82, 10.85, 5.51], "Si94": [10.83, 2.22, 8.73], "Si95": [7.42, 7.27, 5.51], "Si96": [6.92, 2.29, 3.3], "Si97": [4.01, 0.77, 10.15], "Si98": [7.69, 5.04, 4.53], "Si99": [-0.05, 0.58, 4.32], "Si100": [3.54, 8.89, 10.19], "Si101": [3.5, 2.04, 7.45], "Si102": [8.02, 7.8, 8.29], "Si103": [5.09, 9.05, 4.19], "Si104": [0.59, 9.96, 1.65], "Si105": [10.56, 8.5, 9.36], "Si106": [3.0, 5.06, 1.48], "Si107": [4.04, 10.19, 7.76], "Si108": [3.27, 5.05, 8.63], "Si109": [5.71, 8.76, 1.49], "Au110": [10.75, 4.36, 0.34]}}, "gap_in_hse06_ev": 4.71, "gap_in_r2scan_ev": 3.81, "levels": [{"charges": "0/−1", "above_valence_edge_in_hse06_ev": 1.97, "below_conduction_edge_in_hse06_ev": 2.74, "above_valence_edge_in_r2scan_ev": 1.47, "notes_on_hse06": ["Here the spin changes on the atoms beside the Au, and hardly on the Au itself."]}, {"charges": "−1/−2", "above_valence_edge_in_hse06_ev": 2.18, "below_conduction_edge_in_hse06_ev": 2.53, "above_valence_edge_in_r2scan_ev": 1.63}], "vertical_levels": [{"from_charge": "0", "to_charge": "−1", "above_valence_edge_in_hse06_ev": 3.08, "below_conduction_edge_in_hse06_ev": 1.63}, {"from_charge": "−1", "to_charge": "0", "above_valence_edge_in_hse06_ev": 1.03, "below_conduction_edge_in_hse06_ev": 3.68}, {"from_charge": "−1", "to_charge": "−2", "above_valence_edge_in_hse06_ev": 4.51, "below_conduction_edge_in_hse06_ev": 0.2}, {"from_charge": "−2", "to_charge": "−1", "above_valence_edge_in_hse06_ev": 1.31, "below_conduction_edge_in_hse06_ev": 3.4}], "states_in_hse06": [{"charge": "0", "unpaired_electrons": 1, "carriers": "on or beside the defect", "lowest_of_the_charges_tried_at_fermi_levels": "below 1.97 eV", "formation_energy_in_r2scan_ev": 6.85, "bonds_of_the_added_Au": "O at 1.98, N at 1.99, N at 2.05, N at 2.10 Å", "atoms_with_most_spin": [{"atom": "N9", "spin": 0.46, "from_the_added_atom_angstrom": 2.5, "bonds": "Si at 1.66, Si at 1.67 Å"}, {"atom": "N22", "spin": 0.42, "from_the_added_atom_angstrom": 4.9, "bonds": "Si at 1.67, Si at 1.69 Å"}], "other_minima": [{"uncorrected_energy_over_this_in_hse06_ev": 0.13, "unpaired_electrons": 1, "carriers": "some trapped elsewhere in the film"}, {"uncorrected_energy_over_this_in_hse06_ev": 0.92, "unpaired_electrons": 3, "carriers": "some trapped elsewhere in the film"}, {"uncorrected_energy_over_this_in_hse06_ev": 1.07, "unpaired_electrons": 3, "carriers": "some trapped elsewhere in the film"}], "unpaired_electrons_tried_in_either_method": [1, 3], "starts": {"HSE06": 7, "r²SCAN": 22}, "largest_force_ev_per_angstrom": 0.023, "relaxed_positions_of_atoms_that_moved_over_0.15_angstrom": {"N4": [10.92, 3.44, 1.37], "N6": [0.8, 2.68, 9.94], "N9": [8.81, 4.83, 10.28], "N11": [2.93, 4.79, 10.3], "N23": [3.5, 10.56, 0.19], "N26": [4.44, 9.06, 8.96], "N27": [-0.02, 7.98, 8.06], "N34": [3.6, 2.29, 0.23], "N35": [5.66, 0.29, 10.18], "N36": [-0.46, 6.2, 1.14], "O45": [8.36, 7.01, 1.34], "O46": [0.47, 2.09, 3.72], "O53": [1.99, 8.03, 9.79], "O56": [0.35, 5.76, 9.33], "O57": [11.36, 7.96, 3.09], "O61": [1.43, 10.82, 4.66], "O63": [9.54, 10.11, 8.75], "O64": [2.47, 6.27, 7.94], "O66": [6.34, 7.68, 2.56], "Si70": [0.61, 3.47, 2.85], "Si73": [2.5, 3.16, 9.85], "Si76": [9.72, 10.89, 10.16], "Si86": [1.24, 6.95, 8.77], "Si88": [0.45, 6.29, 2.56], "Si89": [9.35, 6.52, 0.18], "Si92": [6.04, 9.63, 9.47], "Si100": [3.36, 8.78, 10.26], "Si105": [10.35, 8.75, 9.26], "Au110": [11.49, 4.84, -0.02]}}, {"charge": "−1", "unpaired_electrons": 0, "carriers": "on or beside the defect", "lowest_of_the_charges_tried_at_fermi_levels": "above 1.97 eV and below 2.18 eV", "formation_energy_in_r2scan_ev": 8.32, "correction_included_in_hse06_ev": 0.15, "bonds_of_the_added_Au": "O at 1.99, N at 2.00, N at 2.06, N at 2.11, N at 2.43 Å", "other_minima": [{"uncorrected_energy_over_this_in_hse06_ev": 0.18, "unpaired_electrons": 2}, {"uncorrected_energy_over_this_in_hse06_ev": 0.29, "unpaired_electrons": 0}], "unpaired_electrons_tried_in_either_method": [0, 2], "starts": {"HSE06": 3, "r²SCAN": 25}, "largest_force_ev_per_angstrom": 0.021, "relaxed_positions_of_atoms_that_moved_over_0.15_angstrom": {"N4": [10.91, 3.43, 1.38], "N5": [10.95, 9.74, 0.14], "N6": [0.81, 2.69, 9.95], "N7": [9.1, 7.63, 9.55], "N9": [8.96, 4.85, 10.05], "N11": [2.94, 4.8, 10.32], "N22": [6.46, 4.63, 0.14], "N23": [3.53, 10.57, 0.2], "N26": [4.46, 9.07, 8.96], "N27": [-0.02, 7.98, 8.06], "N34": [3.6, 2.28, 0.25], "N36": [-0.47, 6.21, 1.16], "O45": [8.34, 6.94, 1.3], "O46": [0.47, 2.08, 3.73], "O53": [2.01, 8.07, 9.78], "O56": [0.38, 5.79, 9.38], "O57": [11.39, 7.95, 3.11], "O61": [1.44, 10.81, 4.67], "O63": [9.55, 10.13, 8.74], "O64": [2.48, 6.27, 7.96], "O66": [6.35, 7.68, 2.55], "Si73": [2.5, 3.17, 9.87], "Si76": [9.73, 10.9, 10.16], "Si85": [0.21, 1.9, 0.66], "Si86": [1.25, 6.97, 8.78], "Si89": [9.35, 6.46, 0.13], "Si92": [6.06, 9.65, 9.47], "Si100": [3.37, 8.79, 10.27], "Si105": [10.34, 8.75, 9.26], "Au110": [11.49, 4.84, 0.0]}}, {"charge": "−2", "unpaired_electrons": 1, "carriers": "on or beside the defect", "lowest_of_the_charges_tried_at_fermi_levels": "above 2.18 eV", "formation_energy_in_r2scan_ev": 9.95, "correction_included_in_hse06_ev": 0.7, "bonds_of_the_added_Au": "N at 2.05, N at 2.13, N at 2.21 Å", "atoms_with_most_spin": [{"atom": "Au110", "spin": 0.38}, {"atom": "N9", "spin": 0.29, "from_the_added_atom_angstrom": 2.2, "bonds": "Si at 1.67, Si at 1.68, Au at 2.21 Å"}, {"atom": "N36", "spin": 0.11, "from_the_added_atom_angstrom": 2.1, "bonds": "Si at 1.65, Si at 1.69, Au at 2.05 Å"}], "other_minima": [{"uncorrected_energy_over_this_in_hse06_ev": 0.11, "unpaired_electrons": 1}], "unpaired_electrons_tried_in_either_method": [1], "starts": {"HSE06": 2, "r²SCAN": 20}, "largest_force_ev_per_angstrom": 0.03, "relaxed_positions_of_atoms_that_moved_over_0.15_angstrom": {"N4": [10.66, 2.96, 1.72], "N6": [0.73, 2.62, 9.99], "N9": [9.0, 4.8, 10.15], "N22": [6.49, 4.66, 0.17], "N36": [-0.57, 6.12, 1.24], "O45": [8.23, 6.91, 1.29], "O46": [0.77, 2.03, 3.92], "O57": [11.4, 7.91, 3.13], "O66": [6.33, 7.74, 2.55], "Si89": [9.33, 6.46, 0.2], "Au110": [11.35, 4.85, -0.17]}}]}